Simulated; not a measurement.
{"formula": "Nb2WCo9", "space_group": "P4/mmm", "property": "plasma frequency and Fermi velocity", "method": {"name": "r²SCAN", "program": "The DFT code and BoltzTraP2 26.3.1", "known_error": "In our tests on 28 metals, its plasma frequencies missed the measured ones by 13% in the median and were mostly too high, most of all in the magnets Fe and FeSn, at 1.7 and 2.6 times the measured."}, "notes": ["BoltzTraP2 interpolated the bands from 355 irreducible k-points. The sums over the Fermi surface are at 300 K, without spin–orbit coupling. The plasma frequency is Drude's, unscreened. All electrons are taken to have one mean free path λ, which isn't calculated. Correlations that make electrons heavier are left out.", "These are the figures of the magnetic order that is given, and can change much with that order.", "The remaining notes are on the crystal's structure and ground state.", "r²SCAN puts the magnetic metals Cr, Fe and Co too low in energy beside many of their compounds, so one that has been made can seem unstable, most of all where that element is among its competing phases.", "r²SCAN can give a metal moments that are too large, or that the real one lacks, and can choose the wrong order."], "structure": {"cell": {"a": 3.603, "c": 10.797}, "sites": [["Nb", "2g", 0, 0, 0.3323], ["W", "1a", 0, 0, 0], ["Co", "1c", 0.5, 0.5, 0], ["Co", "2e", 0, 0.5, 0.5], ["Co", "2h", 0.5, 0.5, 0.3306], ["Co", "4i", 0, 0.5, 0.1613]], "relaxed_in": "r²SCAN", "starting_structure": "a calculated one from the Alexandria database"}, "values": {"plasma_frequency_eV": 3.57, "rms_fermi_velocity_1e5_m_per_s": 3.55, "resistivity_times_mean_free_path_1e-16_ohm_m2": 16.3, "lowest_plasma_frequency_eV": 3.2, "highest_plasma_frequency_eV": 3.74, "resistivity_times_mean_free_path_along_best_axis_1e-16_ohm_m2": 14.3, "resistivity_times_mean_free_path_along_worst_axis_1e-16_ohm_m2": 23.1, "spin_polarisation_of_current_percent": -25}, "ground_state": {"method": "r²SCAN", "program": "dft", "energy_above_hull_meV_per_atom": 82, "magnetic_order": "ferromagnetic"}, "notes_on_the_results": {"notes": ["The plasma frequency is 3.74 eV in the ab plane and 3.20 along c, with a root mean square of 3.57.", "The resistivity times λ is 14.3 × 10⁻¹⁶ Ω m² in the ab plane and 23.1 along c, with a harmonic mean of 16.3.", "The mean plasma frequency is 2.18 eV for the majority spin and 2.83 eV for the minority spin, which add in squares. In these sums the two spins have 0.03 and 0.43 states per eV and atom, with root-mean-square velocities of 8.64 and 2.90 × 10⁵ m/s. With one relaxation time, the current's spin polarisation is 25%, in favour of the minority spin."]}, "run_times": {"this_property": ["r²SCAN single point with band energies, 5 runs (12 atoms, 784 k-points, spin-polarised): from 23 s (bands at 156 k-points) to 90 s (bands at 320 k-points) on 16 vCPUs, summing to 4.6 min.", "BoltzTraP2, band interpolation and Boltzmann transport, 3 runs (12 atoms, 28 bands): from 9 s (60 irreducible k-points) to 13 s (355 irreducible k-points) on 4 vCPUs (AMD EPYC), summing to 34 s.", "Together these used 75 vCPU-minutes."]}}